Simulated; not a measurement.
{"title": "Diffusion of Ge through RhAl, by Al vacancies", "series": ["Ge in intermetallic compounds, on a host atom's site", "Guests in RhAl, on the Al site"], "method": "Plane-wave PAW DFT in our DFT code, in a neutral periodic cell of the ideal crystal, of fixed size, at 0 K, with no zero-point energy or spin–orbit coupling. The learned potential PET-OMat-S 1.0 proposed starting structures, and gives none of the values. r²SCAN relaxed them with quicker settings: a 2×2×2 k-mesh, a smearing of 0.2 eV, coarser grids, larger cores for a host's late metals, and plane waves that fade out around 390 eV. r²SCAN's energies are single points at those structures, on a 8×8×8 mesh (interpolated from a coarser one) with that cutoff at 450 eV and a search for lower electronic and magnetic states, and are extrapolated from a smearing of 0.1 eV to none. PBEsol, RPBE and optB86b-vdW gave single points on the coarse mesh, with spin only where r²SCAN has moments and with those structures stretched to each one's own lattice, and take r²SCAN's correction for the mesh.", "search": "The potential found 7 forms and tried 67 paths between them. r²SCAN then made 8 relaxations, screened the saddles that could matter by single points, and made 2 climbing-image elastic bands, from bent starts. No saddle's vibrations were calculated. The search allows one vacancy, within 5.4 Å of the guest, and at most one host atom on a wrong site, so it leaves out clusters of vacancies. This is diffusion through the perfect lattice, while in a real film grain boundaries are often much faster.", "definitions": "The migration barrier is the highest saddle of the lowest path found on which the guest can travel without end, over the defect's lowest form. The pair has to travel as a whole, so the vacancy must also get round the guest, or leave it and come back. A binding energy is positive where the two attract. The activation energies are the highest saddle over the lone guest on its site, with and without the cost of making the vacancy, and hold at low temperature while few guests are paired. But where a vacancy costs less than the binding energy, most guests on these sites are paired in equilibrium, so the one with equilibrium vacancies counts from the pair, and equals the migration barrier. Clusters aren't allowed for. A guest that prefers another sort of site has to pay that difference too. A removed host atom goes to a reservoir at either of two limits. Each is where the host meets that pure element (face-centred cubic Rh; face-centred cubic Al) or, if that comes first, where the other element's vacancies cost nothing. Each method has its own limits, which are named as in r²SCAN. These are outer bounds, which ignore antisites, the host's other compounds and any that the guest would form. A relaxation volume is by how much the defect would swell a free crystal, and directions are on the conventional cell's three axes.", "known_errors": "Against measurements, the main method's activation energies with equilibrium vacancies, taken at a pure element's chemical potential or midway between the two and not at these records' narrower limits, were 51% off on average (2.25 eV, and at worst 101% too high, for Mo in MoSi₂) for 10 cases in TiC, ZrC, NbC, NiAl, MoSi₂, TiSi₂, CoSi₂ and TiN, and 9 were too high. That misses our mark for the values. The other functionals erred alike. The cell's size and the search's limits explain a part. The rest, which wasn't tested, is probably that real samples are off stoichiometry, and diffuse by clusters of defects or along boundaries. So diffusion in a real film may be many decades faster. The barrier wasn't checked apart from the other terms. In tests, a final mesh 1.6 times as dense moved 9 barriers by 0.01 eV on average (0.4% of their size, and 0.03 eV at most), and 21 vacancies' formation energies by 0.03 eV on average (1.4% of their size, and 0.13 eV at most). Cells of twice the size moved 14 barriers by 0.09 eV on average (3.0% of their size, and 0.39 eV at most), and 12 vacancies' formation energies by 0.07 eV on average (2.3% of their size, and 0.29 eV at most). VASP in our DFT code's place moved 7 barriers by 0.01 eV on average (0.3% of their size, and 0.02 eV at most), and 4 vacancies' formation energies by 0.01 eV on average (0.3% of their size, and 0.02 eV at most). The search can miss a lower path or form. Of 53 routes that a test searched again, twice as hard and with other potentials, 4 ended with a saddle or a resting form over 0.1 eV lower, and 2 with one that much higher, by up to 23% of the barrier. Binding energies are less sure in proportion. The denser mesh moved 7 of them by 0.03 eV on average (9% of their size, and 0.06 eV at most), and the larger cells moved 10 by 0.04 eV (10%, and 0.14 eV at most).", "doubts": ["Some of these results are doubtful; see the notes after them."], "host": {"name": "RhAl", "structure": "CsCl type", "space_group": "Pm-3m (221)", "r²SCAN lattice constants, Å": [2.979, 2.979, 2.979], "r²SCAN bulk modulus, GPa": 213, "supercell": "108 sites, at least 12.64 Å from their images", "formation energy, eV per atom": {"r²SCAN": -1.16, "PBEsol": -1.09, "RPBE": -1.06, "optB86b-vdW": -1.07}, "r²SCAN mean Bader charges, e": {"Rh": -2.15, "Al": 2.15}, "r²SCAN chemical potentials, in eV from the pure elements'": {"Rh-rich (where Al vacancies cost nothing)": {"Rh": -0.2, "Al": -2.13}, "Al-rich (where Rh vacancies cost nothing)": {"Rh": -1.98, "Al": -0.34}}}, "values": {"migration barrier, eV": {"r²SCAN": 2.33, "PBEsol": 2.24, "RPBE": 2.04, "optB86b-vdW": 2.08}, "vacancy's formation energy, eV": {"against pure Al": {"r²SCAN": 2.13, "PBEsol": 2.22, "RPBE": 1.89, "optB86b-vdW": 2.02}, "Rh-rich (where Al vacancies cost nothing)": {"r²SCAN": 0.0, "PBEsol": 0.05, "RPBE": 0.0, "optB86b-vdW": 0.0}, "Al-rich (where Rh vacancies cost nothing)": {"r²SCAN": 1.78, "PBEsol": 1.98, "RPBE": 1.59, "optB86b-vdW": 1.73}}, "activation energy with equilibrium vacancies, eV": {"Rh-rich (where Al vacancies cost nothing)": {"r²SCAN": 2.33, "PBEsol": 2.24, "RPBE": 2.04, "optB86b-vdW": 2.08}, "Al-rich (where Rh vacancies cost nothing)": {"r²SCAN": 3.69, "PBEsol": 3.84, "RPBE": 3.26, "optB86b-vdW": 3.44}}, "binding energy of the lowest pair, eV": {"r²SCAN": 0.42, "PBEsol": 0.38, "RPBE": 0.37, "optB86b-vdW": 0.37}, "activation energy at a fixed concentration of vacancies, eV": {"r²SCAN": 1.9, "PBEsol": 1.86, "RPBE": 1.68, "optB86b-vdW": 1.71}, "r²SCAN binding energy of a pair 5.16 Å apart, partly with the quicker settings, eV": 0.09, "the path's highest hop that moves the guest": {"in which": "the guest moves 2.8 Å", "its top over the lowest pair, eV": {"r²SCAN": 1.73, "PBEsol": 1.73, "RPBE": 1.49, "optB86b-vdW": 1.57}}, "directions": "That barrier is for travel in all three dimensions.", "agreement": "r²SCAN, PBEsol, RPBE and optB86b-vdW put the migration barrier from 2.04 to 2.33 eV, a spread of 12% of r²SCAN's value."}, "rates": {"about": "Each is log₁₀ of a rate in s⁻¹, as ν exp(−E/kT) with that functional's energy. ν is 7.1 THz, the frequency in a sine-shaped well of the limiting hop's r²SCAN height, length and mass. That leaves out the entropy and the number of equivalent hops, which can add two or more decades, and an error of 0.1 eV is 0.75 decades at 400 °C.", "one pair's passages over the highest saddle": {"100 °C": {"r²SCAN": -18.6, "PBEsol": -17.4, "RPBE": -14.7, "optB86b-vdW": -15.3}, "400 °C": {"r²SCAN": -4.6, "PBEsol": -3.9, "RPBE": -2.4, "optB86b-vdW": -2.7}, "800 °C": {"r²SCAN": 1.9, "PBEsol": 2.3, "RPBE": 3.3, "optB86b-vdW": 3.1}}}, "the lowest form, in r²SCAN": {"form": "The guest is on a site of Al, 0.09 Å from its centre. Empty site: Al (2.9 Å from the guest).", "guest's nearest atoms' distances, Å": {"Rh": [2.52, 2.52, 2.52, 2.52, 2.61, 2.61, 2.61, 2.61], "Al": [3.01, 3.01, 3.01, 3.01, 3.1]}, "guest's Bader charge, e": 0.38, "guest's Bader volume, Å³": 12.6, "guest's moment, μB": 0.0, "relaxation volume, Å³": -5.2, "atoms around the guest (x y z from it, Å)": "Rh 1.49 -1.38 1.49; Rh -1.49 -1.38 1.49; Rh 1.49 -1.38 -1.49; Rh -1.49 -1.38 -1.49; Rh -1.47 1.58 -1.47; Rh 1.47 1.58 1.47; Rh 1.47 1.58 -1.47; Rh -1.47 1.58 1.47; Al 3.00 0.08 0.00; Al 0.00 0.08 3.00; Al -3.00 0.08 0.00; Al 0.00 0.08 -3.00; Al 0.00 3.10 0.00"}, "the highest saddle, in r²SCAN": {"on a hop in which": "an atom of Al moves 2.87 Å", "that atom's nearest atoms' distances, Å": {"Rh": [2.28, 2.28, 2.3, 2.3]}, "guest's nearest atoms' distances, Å": {"Rh": [2.53, 2.53, 2.54, 2.54, 2.59, 2.59, 2.61, 2.61], "Al": [2.99, 3.02, 3.04, 3.04, 3.06]}, "guest's Bader charge, e": 0.38, "guest's Bader volume, Å³": 12.5, "guest's moment, μB": 0.0, "relaxation volume, Å³": 1.8, "atoms around the guest (x y z from it, Å)": "Rh -1.47 -1.49 1.41; Rh -1.47 1.49 1.41; Rh 1.49 -1.60 1.30; Rh 1.49 1.60 1.31; Rh -1.47 1.47 -1.54; Rh -1.47 -1.47 -1.54; Rh 1.48 1.48 -1.56; Rh 1.48 -1.48 -1.56; Al -2.99 0.00 -0.04; Al 3.02 0.00 -0.02; Al -0.02 3.04 -0.07; Al -0.02 -3.04 -0.07; Al 0.01 0.00 -3.06; Al 1.46 -0.01 2.96"}, "path": {"about": "Energies here are r²SCAN's with the quicker settings, over form A, which is the lowest with the final ones. These hops can be repeated without end, and each round advances the guest by 2.11 Å along [1 1 0] on average.", "forms": {"A": {"energy, eV": 0.0, "form": "The guest is on a site of Al, 0.09 Å from its centre. Empty site: Al (2.9 Å from the guest)."}, "B": {"energy, eV": 0.29, "form": "The guest is on a site of Al, 0.02 Å from its centre. Empty site: Al (4.2 Å from the guest)."}}, "hops": [{"from": "A", "to": "B", "in which": "an atom of Al moves 2.87 Å", "top, eV": 2.31}, {"from": "B", "to": "A", "in which": "an atom of Al moves 2.87 Å", "top, eV": 2.31}, {"from": "A", "to": "A", "in which": "the guest moves 2.8 Å", "top, eV": 1.73}]}, "notes_on_the_results": {"doubts": ["A host atom's hop limits the path, and atoms can take wrong sites well under its top. Cycles with two host atoms on wrong sites weren't tried, so the barrier is an upper bound."]}, "run_times": ["r²SCAN relaxation of the perfect supercell, in our DFT code (108 atoms): 87 s on 16 vCPUs (AMD EPYC).", "r²SCAN single points at the full cutoff, on the fine mesh with a search for lower electronic states, and on the coarse mesh, in our DFT code, 6 runs (107 to 108 atoms): 41 to 45 s each on one H100.", "single points in PBEsol, RPBE, optB86b-vdW, in our DFT code, 4 runs (107 to 108 atoms): 9 to 19 s each on one H100.", "relaxations of a reference crystal or molecule in each functional, in our DFT code, 8 runs (1 to 8 atoms): 5 to 20 s each on 8 vCPUs (AMD EPYC).", "a search for forms and paths with the learned potential PET-OMat-S 1.0, which only proposes structures (107 atoms): 509 s on 8 vCPUs (AMD EPYC).", "a stretch of the search for the lowest path, which is many r²SCAN relaxations and elastic bands, in our DFT code (107 atoms): 48 s on one H100.", "a search for single sites' forms with the learned potential PET-OMat-S 1.0, which only proposes structures, 2 runs (107 to 108 atoms): 28 to 154 s each on 4 vCPUs (Intel Xeon).", "r²SCAN relaxations of one site, in our DFT code, 2 runs (107 to 108 atoms): 55 to 57 s each on 8 vCPUs (AMD EPYC, Intel Xeon 6975P-C)."]}